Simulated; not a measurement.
{"material": "amorphous Ti₀.₈Y₀.₂O₁.₆₃N₀.₁₈ on 4H-SiC", "family": "amorphous insulators on GaN and silicon carbide", "design": {"channel": "4H-SiC", "host": "Ti", "guest": "Y", "share": 0.2, "nitrogen": 0.1}, "what": "one periodic stack of amorphous Ti₀.₈Y₀.₂O₁.₆₃N₀.₁₈ and 4H-SiC(0001), with two interfaces", "formula": "Ti28Y7C120H24N7O68Si120", "method": "Quenched from the melt with the learned potential PET-MAD, and partly relaxed in r²SCAN with the channel's inner planes held. The barriers use this stack's line-up, HSE06 edges for the channel, and dielectric-dependent PBE0 edges for the vibrating glass. The channel is two mirrored halves, whose backs are capped with hydrogen and face each other across a gap.", "check_against_measurements": {"summary": "Barriers for holes were compared with 18 photoemission values from three groups, mostly of simple oxides on GaN. A change of insulator within one group's values was 0.63 eV off, against 1.03 eV for predicting no change, but among the metal oxides alone it was hardly better than predicting no change. Barriers for electrons failed the same check (1.6 eV off, no better than no change), and oxynitrides, the interface's own dipole and the other properties are unchecked.", "properties": {"barrier for holes": {"bar": "missed, with an error in a change of 0.63 eV, where 0.5 was allowed and predicting no change gives 1.03", "least_change_taken_as_resolved": "0.65 eV"}}, "failed": {"barrier for electrons": "an error in a change of 1.63 eV, against a bar of 0.50 and 1.60 for predicting no change"}}, "known_limit": "Against 12 measured cases on GaN and SiC, ten of this method's conduction edges were within about 0.8 eV, as often high as low. MgO's was about 3 eV too low, and that of an oxide of Al and Ti 1.5 eV too high. So a change in the barrier for electrons between insulators was no better than predicting none.", "caveats": ["By our own rule, a cell is partly crystallised if its cations' strongest Bragg peak is over half a perfect crystal's. Glassy ones have 0.15 to 0.4 of it, and some lie between.", "The hybrid's gaps of these glasses can miss those of real films by about 2 eV either way. Silica's is 9.9 eV against a measured 8.9 (Afanas'ev and Stesmans, 2000), and MgO's barriers on GaN are 2.3 eV for holes and 0.1 for electrons, against a measured 1.2 and 2.8 (Supardan and colleagues, 2019)."], "quench_ps": 13.8, "partly_crystallised": false, "strongest_bragg_peak_of_the_cations": 0.242, "barriers_ev": {"electrons": -0.67, "holes": 1.47}, "r2scan_gap_at_one_k_point_ev": 1.315, "largest_force_left_ev_angstrom": 0.166, "structure_from_learned_potential": {"lattice_angstrom": [[9.228, 5.328, 0.0], [-9.228, 5.328, 0.0], [0.0, 0.0, 44.384]], "sites_fractional": [["Si", 0.0033, 0.5043, 0.6171], ["Si", 0.1733, 0.8376, 0.6178], ["Si", 0.9978, 0.0015, 0.6182], ["Si", 0.1632, 0.3369, 0.6186], ["Si", 0.3348, 0.6698, 0.6163], ["Si", 0.3364, 0.1717, 0.6159], ["Si", 0.5011, 0.5066, 0.619], ["Si", 0.6675, 0.8369, 0.6164], ["Si", 0.5014, 0.0043, 0.6182], ["Si", 0.6663, 0.3353, 0.6176], ["Si", 0.8364, 0.6721, 0.618], ["Si", 0.8336, 0.1733, 0.6179], ["C", 0.1691, 0.6706, 0.6029], ["C", 0.3359, 0.0039, 0.6028], ["C", 0.1658, 0.1696, 0.6046], ["C", 0.333, 0.5016, 0.6039], ["C", 0.5012, 0.8373, 0.6033], ["C", 0.5021, 0.3404, 0.6034], ["C", 0.6685, 0.6701, 0.6034], ["C", 0.8334, 0.005, 0.6037], ["C", 0.6667, 0.1693, 0.6033], ["C", 0.8343, 0.5036, 0.6043], ["C", 0.0043, 0.8373, 0.604], ["C", 0.9992, 0.336, 0.6028], ["Si", 0.167, 0.6673, 0.5605], ["Si", 0.3338, 0.0004, 0.5606], ["Si", 0.1661, 0.167, 0.5612], ["Si", 0.3331, 0.4999, 0.5611], ["Si", 0.5002, 0.8343, 0.5606], ["Si", 0.5006, 0.335, 0.5608], ["Si", 0.6668, 0.6668, 0.5608], ["Si", 0.8333, 0.0011, 0.5609], ["Si", 0.6666, 0.167, 0.5608], ["Si", 0.8333, 0.5006, 0.5612], ["Si", 0.0009, 0.834, 0.5611], ["Si", 0.9997, 0.3336, 0.5607], ["C", 0.1667, 0.5, 0.5466], ["C", 0.3333, 0.8333, 0.5466], ["C", 0.1667, 1.0, 0.5466], ["C", 0.3333, 0.3333, 0.5466], ["C", 0.5, 0.6667, 0.5466], ["C", 0.5, 0.1667, 0.5466], ["C", 0.6667, 0.5, 0.5466], ["C", 0.8333, 0.8333, 0.5466], ["C", 0.6667, 1.0, 0.5466], ["C", 0.8333, 0.3333, 0.5466], ["C", 0.0, 0.6667, 0.5466], ["C", 0.0, 0.1667, 0.5466], ["Si", 0.1667, 0.5, 0.504], ["Si", 0.3333, 0.8333, 0.504], ["Si", 0.1667, 1.0, 0.504], ["Si", 0.3333, 0.3333, 0.504], ["Si", 0.5, 0.6667, 0.504], ["Si", 0.5, 0.1667, 0.504], ["Si", 0.6667, 0.5, 0.504], ["Si", 0.8333, 0.8333, 0.504], ["Si", 0.6667, 1.0, 0.504], ["Si", 0.8333, 0.3333, 0.504], ["Si", 0.0, 0.6667, 0.504], ["Si", 0.0, 0.1667, 0.504], ["C", 0.1667, 0.6667, 0.4898], ["C", 0.3333, 0.0, 0.4898], ["C", 0.1667, 0.1667, 0.4898], ["C", 0.3333, 0.5, 0.4898], ["C", 0.5, 0.8333, 0.4898], ["C", 0.5, 0.3333, 0.4898], ["C", 0.6667, 0.6667, 0.4898], ["C", 0.8333, 0.0, 0.4898], ["C", 0.6667, 0.1667, 0.4898], ["C", 0.8333, 0.5, 0.4898], ["C", 0.0, 0.8333, 0.4898], ["C", 0.0, 0.3333, 0.4898], ["Si", 0.1667, 0.6667, 0.4472], ["Si", 0.3333, 0.0, 0.4472], ["Si", 0.1667, 0.1667, 0.4472], ["Si", 0.3333, 0.5, 0.4472], ["Si", 0.5, 0.8333, 0.4472], ["Si", 0.5, 0.3333, 0.4472], ["Si", 0.6667, 0.6667, 0.4472], ["Si", 0.8333, 0.0, 0.4472], ["Si", 0.6667, 0.1667, 0.4472], ["Si", 0.8333, 0.5, 0.4472], ["Si", 0.0, 0.8333, 0.4472], ["Si", 0.0, 0.3333, 0.4472], ["C", 1.0, 0.5, 0.4332], ["C", 0.1667, 0.8333, 0.4332], ["C", 0.0, 0.0, 0.4332], ["C", 0.1667, 0.3333, 0.4332], ["C", 0.3333, 0.6667, 0.4332], ["C", 0.3333, 0.1667, 0.4332], ["C", 0.5, 0.5, 0.4332], ["C", 0.6667, 0.8333, 0.4332], ["C", 0.5, 1.0, 0.4332], ["C", 0.6667, 0.3333, 0.4332], ["C", 0.8333, 0.6667, 0.4332], ["C", 0.8333, 0.1667, 0.4332], ["Si", 1.0, 0.5, 0.3905], ["Si", 0.1667, 0.8333, 0.3905], ["Si", 0.0, 0.0, 0.3905], ["Si", 0.1667, 0.3333, 0.3905], ["Si", 0.3333, 0.6667, 0.3905], ["Si", 0.3333, 0.1667, 0.3905], ["Si", 0.5, 0.5, 0.3905], ["Si", 0.6667, 0.8333, 0.3905], ["Si", 0.5, 1.0, 0.3905], ["Si", 0.6667, 0.3333, 0.3905], ["Si", 0.8333, 0.6667, 0.3905], ["Si", 0.8333, 0.1667, 0.3905], ["C", 0.1667, 0.6667, 0.3763], ["C", 0.3333, 0.0, 0.3763], ["C", 0.1667, 0.1667, 0.3763], ["C", 0.3333, 0.5, 0.3763], ["C", 0.5, 0.8333, 0.3763], ["C", 0.5, 0.3333, 0.3763], ["C", 0.6667, 0.6667, 0.3763], ["C", 0.8333, 0.0, 0.3763], ["C", 0.6667, 0.1667, 0.3763], ["C", 0.8333, 0.5, 0.3763], ["C", 0.0, 0.8333, 0.3763], ["C", 0.0, 0.3333, 0.3763], ["H", 0.1667, 0.6667, 0.3522], ["H", 0.3333, 0.0, 0.3522], ["H", 0.1667, 0.1667, 0.3522], ["H", 0.3333, 0.5, 0.3522], ["H", 0.5, 0.8333, 0.3522], ["H", 0.5, 0.3333, 0.3522], ["H", 0.6667, 0.6667, 0.3522], ["H", 0.8333, 0.0, 0.3522], ["H", 0.6667, 0.1667, 0.3522], ["H", 0.8333, 0.5, 0.3522], ["H", 0.0, 0.8333, 0.3522], ["H", 0.0, 0.3333, 0.3522], ["Si", 0.9981, 0.4958, 0.9993], ["Si", 0.1644, 0.8319, 0.0007], ["Si", 0.9977, 0.9991, 0.0014], ["Si", 0.1652, 0.3311, 0.0002], ["Si", 0.3341, 0.6618, 0.9993], ["Si", 0.3317, 0.1666, 0.0004], ["Si", 0.5011, 0.4986, 0.9992], ["Si", 0.6675, 0.8343, 0.9999], ["Si", 0.4997, 0.9988, 0.9986], ["Si", 0.6672, 0.3322, 0.9993], ["Si", 0.8338, 0.6668, 0.9991], ["Si", 0.8344, 0.1658, 0.9992], ["C", 0.1668, 0.6641, 0.0132], ["C", 0.3337, 0.9996, 0.0136], ["C", 0.165, 0.1653, 0.0147], ["C", 0.3336, 0.4962, 0.0141], ["C", 0.4992, 0.8317, 0.0133], ["C", 0.5001, 0.3328, 0.014], ["C", 0.6663, 0.666, 0.0134], ["C", 0.8319, 0.9996, 0.0147], ["C", 0.6671, 0.1647, 0.0134], ["C", 0.834, 0.5005, 0.0136], ["C", 0.9979, 0.8324, 0.0148], ["C", 0.9995, 0.3313, 0.0144], ["Si", 0.1667, 0.6659, 0.0562], ["Si", 0.3338, 0.0002, 0.0564], ["Si", 0.1664, 0.1667, 0.057], ["Si", 0.3335, 0.4992, 0.0566], ["Si", 0.4999, 0.8332, 0.0562], ["Si", 0.5, 0.3335, 0.0565], ["Si", 0.6665, 0.6664, 0.0563], ["Si", 0.8329, 0.0001, 0.0569], ["Si", 0.6668, 0.1662, 0.0562], ["Si", 0.8336, 0.5003, 0.0562], ["Si", 0.9993, 0.8329, 0.0569], ["Si", 0.9997, 0.3329, 0.0567], ["C", 0.1667, 0.5, 0.0708], ["C", 0.3333, 0.8333, 0.0708], ["C", 0.1667, 1.0, 0.0708], ["C", 0.3333, 0.3333, 0.0708], ["C", 0.5, 0.6667, 0.0708], ["C", 0.5, 0.1667, 0.0708], ["C", 0.6667, 0.5, 0.0708], ["C", 0.8333, 0.8333, 0.0708], ["C", 0.6667, 1.0, 0.0708], ["C", 0.8333, 0.3333, 0.0708], ["C", 0.0, 0.6667, 0.0708], ["C", 0.0, 0.1667, 0.0708], ["Si", 0.1667, 0.5, 0.1135], ["Si", 0.3333, 0.8333, 0.1135], ["Si", 0.1667, 1.0, 0.1135], ["Si", 0.3333, 0.3333, 0.1135], ["Si", 0.5, 0.6667, 0.1135], ["Si", 0.5, 0.1667, 0.1135], ["Si", 0.6667, 0.5, 0.1135], ["Si", 0.8333, 0.8333, 0.1135], ["Si", 0.6667, 1.0, 0.1135], ["Si", 0.8333, 0.3333, 0.1135], ["Si", 0.0, 0.6667, 0.1135], ["Si", 0.0, 0.1667, 0.1135], ["C", 0.1667, 0.6667, 0.1277], ["C", 0.3333, 0.0, 0.1277], ["C", 0.1667, 0.1667, 0.1277], ["C", 0.3333, 0.5, 0.1277], ["C", 0.5, 0.8333, 0.1277], ["C", 0.5, 0.3333, 0.1277], ["C", 0.6667, 0.6667, 0.1277], ["C", 0.8333, 0.0, 0.1277], ["C", 0.6667, 0.1667, 0.1277], ["C", 0.8333, 0.5, 0.1277], ["C", 0.0, 0.8333, 0.1277], ["C", 0.0, 0.3333, 0.1277], ["Si", 0.1667, 0.6667, 0.1702], ["Si", 0.3333, 0.0, 0.1702], ["Si", 0.1667, 0.1667, 0.1702], ["Si", 0.3333, 0.5, 0.1702], ["Si", 0.5, 0.8333, 0.1702], ["Si", 0.5, 0.3333, 0.1702], ["Si", 0.6667, 0.6667, 0.1702], ["Si", 0.8333, 0.0, 0.1702], ["Si", 0.6667, 0.1667, 0.1702], ["Si", 0.8333, 0.5, 0.1702], ["Si", 0.0, 0.8333, 0.1702], ["Si", 0.0, 0.3333, 0.1702], ["C", 1.0, 0.5, 0.1842], ["C", 0.1667, 0.8333, 0.1842], ["C", 0.0, 0.0, 0.1842], ["C", 0.1667, 0.3333, 0.1842], ["C", 0.3333, 0.6667, 0.1842], ["C", 0.3333, 0.1667, 0.1842], ["C", 0.5, 0.5, 0.1842], ["C", 0.6667, 0.8333, 0.1842], ["C", 0.5, 1.0, 0.1842], ["C", 0.6667, 0.3333, 0.1842], ["C", 0.8333, 0.6667, 0.1842], ["C", 0.8333, 0.1667, 0.1842], ["Si", 1.0, 0.5, 0.2269], ["Si", 0.1667, 0.8333, 0.2269], ["Si", 0.0, 0.0, 0.2269], ["Si", 0.1667, 0.3333, 0.2269], ["Si", 0.3333, 0.6667, 0.2269], ["Si", 0.3333, 0.1667, 0.2269], ["Si", 0.5, 0.5, 0.2269], ["Si", 0.6667, 0.8333, 0.2269], ["Si", 0.5, 1.0, 0.2269], ["Si", 0.6667, 0.3333, 0.2269], ["Si", 0.8333, 0.6667, 0.2269], ["Si", 0.8333, 0.1667, 0.2269], ["C", 0.1667, 0.6667, 0.2411], ["C", 0.3333, 0.0, 0.2411], ["C", 0.1667, 0.1667, 0.2411], ["C", 0.3333, 0.5, 0.2411], ["C", 0.5, 0.8333, 0.2411], ["C", 0.5, 0.3333, 0.2411], ["C", 0.6667, 0.6667, 0.2411], ["C", 0.8333, 0.0, 0.2411], ["C", 0.6667, 0.1667, 0.2411], ["C", 0.8333, 0.5, 0.2411], ["C", 0.0, 0.8333, 0.2411], ["C", 0.0, 0.3333, 0.2411], ["H", 0.1667, 0.6667, 0.2652], ["H", 0.3333, 0.0, 0.2652], ["H", 0.1667, 0.1667, 0.2652], ["H", 0.3333, 0.5, 0.2652], ["H", 0.5, 0.8333, 0.2652], ["H", 0.5, 0.3333, 0.2652], ["H", 0.6667, 0.6667, 0.2652], ["H", 0.8333, 0.0, 0.2652], ["H", 0.6667, 0.1667, 0.2652], ["H", 0.8333, 0.5, 0.2652], ["H", 0.0, 0.8333, 0.2652], ["H", 0.0, 0.3333, 0.2652], ["O", 0.0445, 0.695, 0.9121], ["O", 0.1466, 0.9973, 0.921], ["Ti", 0.5852, 0.5027, 0.8645], ["O", 0.3223, 0.1749, 0.9638], ["Y", 0.3413, 0.8185, 0.7546], ["N", 0.6549, 0.504, 0.9053], ["O", 0.6621, 0.3291, 0.9635], ["O", 0.2016, 0.8443, 0.6547], ["O", 0.129, 0.5422, 0.7031], ["O", 0.8391, 0.8287, 0.9179], ["Y", 0.7164, 0.8798, 0.7514], ["Ti", 0.7886, 0.2475, 0.7403], ["O", 0.9179, 0.3265, 0.7731], ["N", 0.3715, 0.8037, 0.9037], ["Ti", 0.1677, 0.1606, 0.9361], ["O", 0.9687, 0.7876, 0.8227], ["O", 0.8877, 0.3261, 0.9026], ["Y", 0.6285, 0.4914, 0.7488], ["N", 0.506, 0.5221, 0.6582], ["Ti", 0.2202, 0.2498, 0.719], ["O", 0.9939, 0.004, 0.9642], ["O", 0.8999, 0.0424, 0.7782], ["Ti", 0.5165, 0.6874, 0.6794], ["O", 0.2769, 0.5964, 0.8598], ["O", 0.5088, 0.1803, 0.6996], ["O", 0.3516, 0.1753, 0.6527], ["Ti", 0.0176, 0.3684, 0.6815], ["O", 0.6915, 0.0676, 0.7195], ["N", 0.5708, 0.6583, 0.8474], ["Ti", 0.8274, 0.9784, 0.9357], ["O", 0.6869, 0.4534, 0.8407], ["Ti", 0.2151, 0.2007, 0.8503], ["Ti", 0.0187, 0.814, 0.9354], ["O", 0.4585, 0.3514, 0.7818], ["Ti", 0.9976, 0.6963, 0.7883], ["O", 0.9884, 0.4707, 0.9629], ["O", 0.1456, 0.8266, 0.9647], ["O", 0.0426, 0.548, 0.8149], ["Ti", 0.4725, 0.7142, 0.8734], ["O", 0.954, 0.8815, 0.7122], ["Ti", 0.3406, 0.5135, 0.9341], ["O", 0.0221, 0.5129, 0.6534], ["Ti", 0.1422, 0.9051, 0.8365], ["O", 0.5041, 0.1386, 0.8091], ["O", 0.5071, 0.5035, 0.9613], ["Ti", 0.5431, 0.3846, 0.6818], ["O", 0.3939, 0.3664, 0.8493], ["O", 0.238, 0.8628, 0.7101], ["O", 0.2145, 0.0949, 0.7002], ["Ti", 0.2366, 0.7076, 0.6851], ["O", 0.1627, 0.3273, 0.9627], ["O", 0.165, 0.032, 0.8674], ["O", 0.1849, 0.3649, 0.7862], ["Y", 0.4371, 0.5322, 0.805], ["Ti", 0.9874, 0.3414, 0.9352], ["Ti", 0.2574, 0.7107, 0.829], ["O", 0.6905, 0.496, 0.7026], ["O", 0.3422, 0.6421, 0.9632], ["Ti", 0.1902, 0.6695, 0.8952], ["O", 0.4983, 0.9949, 0.9619], ["O", 0.83, 0.1904, 0.6553], ["O", 0.6571, 0.3255, 0.6545], ["Y", 0.7463, 0.3518, 0.8073], ["O", 0.1424, 0.3388, 0.655], ["O", 0.4591, 0.8553, 0.8405], ["Ti", 0.3496, 0.0376, 0.6787], ["O", 0.0668, 0.2738, 0.712], ["Y", 0.5117, 0.2877, 0.9293], ["O", 0.7022, 0.9907, 0.9061], ["Ti", 0.8458, 0.8312, 0.6788], ["O", 0.8484, 0.1634, 0.9619], ["O", 0.8437, 0.6913, 0.655], ["O", 0.413, 0.3854, 0.7152], ["O", 0.11, 0.6359, 0.7595], ["Ti", 0.3657, 0.1552, 0.7854], ["O", 0.0478, 0.2012, 0.8386], ["O", 0.6631, 0.2872, 0.7573], ["O", 0.665, 0.8301, 0.6539], ["Ti", 0.1, 0.4864, 0.7818], ["O", 0.8352, 0.6774, 0.962], ["Ti", 0.6672, 0.6382, 0.9307], ["O", 0.6843, 0.8482, 0.9627], ["O", 0.5181, 0.1186, 0.9036], ["O", 0.1753, 0.1426, 0.7546], ["O", 0.3096, 0.3151, 0.9155], ["O", 0.597, 0.661, 0.7695], ["Y", 0.8675, 0.1611, 0.8732], ["O", 0.3298, 0.0218, 0.7555], ["O", 0.7389, 0.1443, 0.8313], ["O", 0.5658, 0.9325, 0.7782], ["Ti", 0.5673, 0.0083, 0.8153], ["O", 0.311, 0.6436, 0.7934], ["N", 0.5054, 0.0166, 0.6574], ["Ti", 0.1379, 0.9525, 0.7326], ["O", 0.17, 0.7677, 0.8589], ["O", 0.9707, 0.9851, 0.6547], ["Ti", 0.5201, 0.9743, 0.9211], ["O", 0.2342, 0.8469, 0.8047], ["O", 0.169, 0.4913, 0.9157], ["Ti", 0.0719, 0.1631, 0.7928], ["O", 0.402, 0.7392, 0.7083], ["O", 0.8391, 0.3324, 0.7034], ["O", 0.0267, 0.8403, 0.7632], ["N", 0.206, 0.1048, 0.8125], ["O", 0.8185, 0.556, 0.7804], ["N", 0.4975, 0.6318, 0.9097], ["Ti", 0.6618, 0.156, 0.6815], ["O", 0.9937, 0.1519, 0.9156], ["O", 0.3479, 0.6782, 0.6537], ["O", 0.6692, 0.7544, 0.7062]]}, "structure_after_r2scan": {"lattice_angstrom": [[9.228, 5.328, 0.0], [-9.228, 5.328, 0.0], [0.0, 0.0, 44.384]], "sites_fractional": [["Si", 0.0039, 0.5056, 0.6173], ["Si", 0.171, 0.836, 0.6172], ["Si", 0.9955, 0.0003, 0.6184], ["Si", 0.1616, 0.3343, 0.6186], ["Si", 0.3331, 0.6686, 0.6158], ["Si", 0.3344, 0.17, 0.6163], ["Si", 0.4986, 0.5052, 0.6185], ["Si", 0.6659, 0.836, 0.6163], ["Si", 0.5, 0.0029, 0.6179], ["Si", 0.6637, 0.3346, 0.6182], ["Si", 0.8342, 0.6715, 0.6186], ["Si", 0.832, 0.1737, 0.6176], ["C", 0.168, 0.6701, 0.6025], ["C", 0.3343, 0.0032, 0.6028], ["C", 0.1643, 0.1679, 0.6047], ["C", 0.3304, 0.4999, 0.6037], ["C", 0.4999, 0.8361, 0.6031], ["C", 0.4999, 0.3386, 0.6035], ["C", 0.6673, 0.6695, 0.6034], ["C", 0.8321, 0.0048, 0.6038], ["C", 0.6653, 0.1695, 0.6033], ["C", 0.8333, 0.503, 0.6051], ["C", 0.0019, 0.8361, 0.6043], ["C", 0.999, 0.3366, 0.603], ["Si", 0.1668, 0.6671, 0.5603], ["Si", 0.3336, 0.0004, 0.5606], ["Si", 0.1658, 0.1666, 0.5613], ["Si", 0.3325, 0.4993, 0.5609], ["Si", 0.5001, 0.8342, 0.5605], ["Si", 0.5002, 0.3347, 0.5609], ["Si", 0.6667, 0.6666, 0.5609], ["Si", 0.8331, 0.0011, 0.5609], ["Si", 0.6662, 0.167, 0.5608], ["Si", 0.8331, 0.5004, 0.5614], ["Si", 0.0004, 0.8338, 0.5612], ["Si", 0.9998, 0.3338, 0.5608], ["C", 0.1667, 0.5, 0.5466], ["C", 0.3333, 0.8333, 0.5466], ["C", 0.1667, 1.0, 0.5466], ["C", 0.3333, 0.3333, 0.5466], ["C", 0.5, 0.6667, 0.5466], ["C", 0.5, 0.1667, 0.5466], ["C", 0.6667, 0.5, 0.5466], ["C", 0.8333, 0.8333, 0.5466], ["C", 0.6667, 1.0, 0.5466], ["C", 0.8333, 0.3333, 0.5466], ["C", 0.0, 0.6667, 0.5466], ["C", 0.0, 0.1667, 0.5466], ["Si", 0.1667, 0.5, 0.504], ["Si", 0.3333, 0.8333, 0.504], ["Si", 0.1667, 1.0, 0.504], ["Si", 0.3333, 0.3333, 0.504], ["Si", 0.5, 0.6667, 0.504], ["Si", 0.5, 0.1667, 0.504], ["Si", 0.6667, 0.5, 0.504], ["Si", 0.8333, 0.8333, 0.504], ["Si", 0.6667, 1.0, 0.504], ["Si", 0.8333, 0.3333, 0.504], ["Si", 0.0, 0.6667, 0.504], ["Si", 0.0, 0.1667, 0.504], ["C", 0.1667, 0.6667, 0.4898], ["C", 0.3333, 0.0, 0.4898], ["C", 0.1667, 0.1667, 0.4898], ["C", 0.3333, 0.5, 0.4898], ["C", 0.5, 0.8333, 0.4898], ["C", 0.5, 0.3333, 0.4898], ["C", 0.6667, 0.6667, 0.4898], ["C", 0.8333, 0.0, 0.4898], ["C", 0.6667, 0.1667, 0.4898], ["C", 0.8333, 0.5, 0.4898], ["C", 0.0, 0.8333, 0.4898], ["C", 0.0, 0.3333, 0.4898], ["Si", 0.1667, 0.6667, 0.4472], ["Si", 0.3333, 0.0, 0.4472], ["Si", 0.1667, 0.1667, 0.4472], ["Si", 0.3333, 0.5, 0.4472], ["Si", 0.5, 0.8333, 0.4472], ["Si", 0.5, 0.3333, 0.4472], ["Si", 0.6667, 0.6667, 0.4472], ["Si", 0.8333, 0.0, 0.4472], ["Si", 0.6667, 0.1667, 0.4472], ["Si", 0.8333, 0.5, 0.4472], ["Si", 0.0, 0.8333, 0.4472], ["Si", 0.0, 0.3333, 0.4472], ["C", 1.0, 0.5, 0.4332], ["C", 0.1667, 0.8333, 0.4332], ["C", 0.0, 0.0, 0.4332], ["C", 0.1667, 0.3333, 0.4332], ["C", 0.3333, 0.6667, 0.4332], ["C", 0.3333, 0.1667, 0.4332], ["C", 0.5, 0.5, 0.4332], ["C", 0.6667, 0.8333, 0.4332], ["C", 0.5, 1.0, 0.4332], ["C", 0.6667, 0.3333, 0.4332], ["C", 0.8333, 0.6667, 0.4332], ["C", 0.8333, 0.1667, 0.4332], ["Si", 1.0, 0.5, 0.3905], ["Si", 0.1667, 0.8333, 0.3905], ["Si", 0.0, 0.0, 0.3905], ["Si", 0.1667, 0.3333, 0.3905], ["Si", 0.3333, 0.6667, 0.3905], ["Si", 0.3333, 0.1667, 0.3905], ["Si", 0.5, 0.5, 0.3905], ["Si", 0.6667, 0.8333, 0.3905], ["Si", 0.5, 1.0, 0.3905], ["Si", 0.6667, 0.3333, 0.3905], ["Si", 0.8333, 0.6667, 0.3905], ["Si", 0.8333, 0.1667, 0.3905], ["C", 0.1667, 0.6667, 0.3763], ["C", 0.3333, 0.0, 0.3763], ["C", 0.1667, 0.1667, 0.3763], ["C", 0.3333, 0.5, 0.3763], ["C", 0.5, 0.8333, 0.3763], ["C", 0.5, 0.3333, 0.3763], ["C", 0.6667, 0.6667, 0.3763], ["C", 0.8333, 0.0, 0.3763], ["C", 0.6667, 0.1667, 0.3763], ["C", 0.8333, 0.5, 0.3763], ["C", 0.0, 0.8333, 0.3763], ["C", 0.0, 0.3333, 0.3763], ["H", 0.1667, 0.6667, 0.3522], ["H", 0.3333, 0.0, 0.3522], ["H", 0.1667, 0.1667, 0.3522], ["H", 0.3333, 0.5, 0.3522], ["H", 0.5, 0.8333, 0.3522], ["H", 0.5, 0.3333, 0.3522], ["H", 0.6667, 0.6667, 0.3522], ["H", 0.8333, 0.0, 0.3522], ["H", 0.6667, 0.1667, 0.3522], ["H", 0.8333, 0.5, 0.3522], ["H", 0.0, 0.8333, 0.3522], ["H", 0.0, 0.3333, 0.3522], ["Si", 0.9987, 0.4935, 0.9992], ["Si", 0.1651, 0.8301, 0.0007], ["Si", 0.9986, 0.9968, 0.0017], ["Si", 0.1662, 0.3295, 0.0005], ["Si", 0.3348, 0.6603, 0.9994], ["Si", 0.3319, 0.1639, 0.0008], ["Si", 0.5023, 0.4966, 0.9995], ["Si", 0.6681, 0.8328, 0.0004], ["Si", 0.5001, 0.9969, 0.9985], ["Si", 0.6675, 0.3302, 0.9995], ["Si", 0.835, 0.6644, 0.9992], ["Si", 0.8351, 0.1639, 0.9993], ["C", 0.1673, 0.6624, 0.0129], ["C", 0.3341, 0.9975, 0.0136], ["C", 0.1656, 0.1637, 0.0147], ["C", 0.3346, 0.495, 0.014], ["C", 0.4996, 0.8304, 0.0132], ["C", 0.5004, 0.3308, 0.0141], ["C", 0.6674, 0.6646, 0.0133], ["C", 0.8329, 0.9982, 0.0147], ["C", 0.6675, 0.163, 0.0132], ["C", 0.8346, 0.4983, 0.0135], ["C", 0.9989, 0.8305, 0.0147], ["C", 0.0003, 0.3298, 0.0143], ["Si", 0.1666, 0.6655, 0.0561], ["Si", 0.3339, 0.9997, 0.0564], ["Si", 0.1664, 0.1663, 0.057], ["Si", 0.3336, 0.4989, 0.0566], ["Si", 0.4998, 0.833, 0.0562], ["Si", 0.5, 0.3331, 0.0565], ["Si", 0.6667, 0.6661, 0.0563], ["Si", 0.833, 0.9999, 0.0569], ["Si", 0.6668, 0.1658, 0.0561], ["Si", 0.8337, 0.4999, 0.0562], ["Si", 0.9994, 0.8325, 0.0569], ["Si", 0.9997, 0.3326, 0.0566], ["C", 0.1667, 0.5, 0.0708], ["C", 0.3333, 0.8333, 0.0708], ["C", 0.1667, 1.0, 0.0708], ["C", 0.3333, 0.3333, 0.0708], ["C", 0.5, 0.6667, 0.0708], ["C", 0.5, 0.1667, 0.0708], ["C", 0.6667, 0.5, 0.0708], ["C", 0.8333, 0.8333, 0.0708], ["C", 0.6667, 1.0, 0.0708], ["C", 0.8333, 0.3333, 0.0708], ["C", 0.0, 0.6667, 0.0708], ["C", 0.0, 0.1667, 0.0708], ["Si", 0.1667, 0.5, 0.1135], ["Si", 0.3333, 0.8333, 0.1135], ["Si", 0.1667, 1.0, 0.1135], ["Si", 0.3333, 0.3333, 0.1135], ["Si", 0.5, 0.6667, 0.1135], ["Si", 0.5, 0.1667, 0.1135], ["Si", 0.6667, 0.5, 0.1135], ["Si", 0.8333, 0.8333, 0.1135], ["Si", 0.6667, 1.0, 0.1135], ["Si", 0.8333, 0.3333, 0.1135], ["Si", 0.0, 0.6667, 0.1135], ["Si", 0.0, 0.1667, 0.1135], ["C", 0.1667, 0.6667, 0.1277], ["C", 0.3333, 0.0, 0.1277], ["C", 0.1667, 0.1667, 0.1277], ["C", 0.3333, 0.5, 0.1277], ["C", 0.5, 0.8333, 0.1277], ["C", 0.5, 0.3333, 0.1277], ["C", 0.6667, 0.6667, 0.1277], ["C", 0.8333, 0.0, 0.1277], ["C", 0.6667, 0.1667, 0.1277], ["C", 0.8333, 0.5, 0.1277], ["C", 0.0, 0.8333, 0.1277], ["C", 0.0, 0.3333, 0.1277], ["Si", 0.1667, 0.6667, 0.1702], ["Si", 0.3333, 0.0, 0.1702], ["Si", 0.1667, 0.1667, 0.1702], ["Si", 0.3333, 0.5, 0.1702], ["Si", 0.5, 0.8333, 0.1702], ["Si", 0.5, 0.3333, 0.1702], ["Si", 0.6667, 0.6667, 0.1702], ["Si", 0.8333, 0.0, 0.1702], ["Si", 0.6667, 0.1667, 0.1702], ["Si", 0.8333, 0.5, 0.1702], ["Si", 0.0, 0.8333, 0.1702], ["Si", 0.0, 0.3333, 0.1702], ["C", 1.0, 0.5, 0.1842], ["C", 0.1667, 0.8333, 0.1842], ["C", 0.0, 0.0, 0.1842], ["C", 0.1667, 0.3333, 0.1842], ["C", 0.3333, 0.6667, 0.1842], ["C", 0.3333, 0.1667, 0.1842], ["C", 0.5, 0.5, 0.1842], ["C", 0.6667, 0.8333, 0.1842], ["C", 0.5, 1.0, 0.1842], ["C", 0.6667, 0.3333, 0.1842], ["C", 0.8333, 0.6667, 0.1842], ["C", 0.8333, 0.1667, 0.1842], ["Si", 1.0, 0.5, 0.2269], ["Si", 0.1667, 0.8333, 0.2269], ["Si", 0.0, 0.0, 0.2269], ["Si", 0.1667, 0.3333, 0.2269], ["Si", 0.3333, 0.6667, 0.2269], ["Si", 0.3333, 0.1667, 0.2269], ["Si", 0.5, 0.5, 0.2269], ["Si", 0.6667, 0.8333, 0.2269], ["Si", 0.5, 1.0, 0.2269], ["Si", 0.6667, 0.3333, 0.2269], ["Si", 0.8333, 0.6667, 0.2269], ["Si", 0.8333, 0.1667, 0.2269], ["C", 0.1667, 0.6667, 0.2411], ["C", 0.3333, 0.0, 0.2411], ["C", 0.1667, 0.1667, 0.2411], ["C", 0.3333, 0.5, 0.2411], ["C", 0.5, 0.8333, 0.2411], ["C", 0.5, 0.3333, 0.2411], ["C", 0.6667, 0.6667, 0.2411], ["C", 0.8333, 0.0, 0.2411], ["C", 0.6667, 0.1667, 0.2411], ["C", 0.8333, 0.5, 0.2411], ["C", 0.0, 0.8333, 0.2411], ["C", 0.0, 0.3333, 0.2411], ["H", 0.1667, 0.6667, 0.2652], ["H", 0.3333, 0.0, 0.2652], ["H", 0.1667, 0.1667, 0.2652], ["H", 0.3333, 0.5, 0.2652], ["H", 0.5, 0.8333, 0.2652], ["H", 0.5, 0.3333, 0.2652], ["H", 0.6667, 0.6667, 0.2652], ["H", 0.8333, 0.0, 0.2652], ["H", 0.6667, 0.1667, 0.2652], ["H", 0.8333, 0.5, 0.2652], ["H", 0.0, 0.8333, 0.2652], ["H", 0.0, 0.3333, 0.2652], ["O", 0.0551, 0.6947, 0.911], ["O", 0.1436, 0.9934, 0.9198], ["Ti", 0.6055, 0.4746, 0.8628], ["O", 0.3216, 0.1681, 0.964], ["Y", 0.3589, 0.8017, 0.7532], ["N", 0.6595, 0.4878, 0.9046], ["O", 0.6632, 0.3281, 0.9636], ["O", 0.1972, 0.8381, 0.6541], ["O", 0.1255, 0.5199, 0.7031], ["O", 0.84, 0.819, 0.9178], ["Y", 0.7552, 0.8327, 0.7534], ["Ti", 0.8176, 0.2262, 0.7366], ["O", 0.9479, 0.301, 0.7717], ["N", 0.3785, 0.7955, 0.9028], ["Ti", 0.1707, 0.1575, 0.9362], ["O", 0.9841, 0.7627, 0.8202], ["O", 0.8942, 0.3176, 0.902], ["Y", 0.6552, 0.4426, 0.7503], ["N", 0.4987, 0.5179, 0.6576], ["Ti", 0.178, 0.2078, 0.7144], ["O", 0.9951, 0.9992, 0.9643], ["O", 0.9065, 0.0107, 0.7829], ["Ti", 0.5107, 0.6845, 0.6793], ["O", 0.295, 0.5761, 0.8598], ["O", 0.4962, 0.1659, 0.7005], ["O", 0.347, 0.1716, 0.6533], ["Ti", 0.0074, 0.3557, 0.6802], ["O", 0.6919, 0.0646, 0.714], ["N", 0.5828, 0.6294, 0.8474], ["Ti", 0.8301, 0.9701, 0.9368], ["O", 0.705, 0.424, 0.8385], ["Ti", 0.2332, 0.1725, 0.8492], ["Ti", 0.0225, 0.8089, 0.9349], ["O", 0.4678, 0.3153, 0.7795], ["Ti", 0.0177, 0.6736, 0.7862], ["O", 0.9907, 0.4677, 0.9625], ["O", 0.1482, 0.8255, 0.9644], ["O", 0.0644, 0.5184, 0.8143], ["Ti", 0.4902, 0.694, 0.8729], ["O", 0.9321, 0.8783, 0.7149], ["Ti", 0.3461, 0.5102, 0.9353], ["O", 0.0296, 0.5186, 0.654], ["Ti", 0.1578, 0.8765, 0.8347], ["O", 0.5213, 0.1028, 0.8083], ["O", 0.5085, 0.4985, 0.9613], ["Ti", 0.5137, 0.371, 0.6807], ["O", 0.4121, 0.3364, 0.8475], ["O", 0.2323, 0.842, 0.7094], ["O", 0.1903, 0.0557, 0.698], ["Ti", 0.2193, 0.6864, 0.6837], ["O", 0.1653, 0.3249, 0.9628], ["O", 0.1978, 0.0075, 0.8659], ["O", 0.2078, 0.3442, 0.7878], ["Y", 0.4544, 0.5016, 0.8036], ["Ti", 0.9905, 0.3358, 0.9358], ["Ti", 0.2737, 0.6796, 0.8286], ["O", 0.6547, 0.4804, 0.7039], ["O", 0.3437, 0.6395, 0.9631], ["Ti", 0.1976, 0.6601, 0.8957], ["O", 0.4991, 0.9932, 0.9615], ["O", 0.8297, 0.1965, 0.6548], ["O", 0.648, 0.324, 0.6551], ["Y", 0.779, 0.3209, 0.8077], ["O", 0.1373, 0.3286, 0.6555], ["O", 0.4763, 0.8301, 0.8389], ["Ti", 0.3429, 0.0222, 0.6778], ["O", 0.017, 0.2375, 0.7122], ["Y", 0.5101, 0.271, 0.9299], ["O", 0.7079, 0.9829, 0.906], ["Ti", 0.8373, 0.8319, 0.6788], ["O", 0.8509, 0.1604, 0.9619], ["O", 0.8376, 0.6903, 0.6558], ["O", 0.3599, 0.3456, 0.7092], ["O", 0.1317, 0.6184, 0.7589], ["Ti", 0.384, 0.1245, 0.7867], ["O", 0.0644, 0.1749, 0.8394], ["O", 0.69, 0.2504, 0.7593], ["O", 0.6627, 0.8289, 0.6539], ["Ti", 0.1228, 0.4634, 0.7807], ["O", 0.8387, 0.6726, 0.962], ["Ti", 0.6729, 0.6246, 0.9299], ["O", 0.6854, 0.8475, 0.9631], ["O", 0.5235, 0.1089, 0.9031], ["O", 0.1539, 0.1139, 0.7509], ["O", 0.3141, 0.3091, 0.9157], ["O", 0.6263, 0.6174, 0.77], ["Y", 0.8795, 0.1483, 0.8747], ["O", 0.3214, 0.9963, 0.7551], ["O", 0.7594, 0.1149, 0.8304], ["O", 0.5862, 0.8986, 0.776], ["Ti", 0.5913, 0.9764, 0.8132], ["O", 0.3331, 0.6219, 0.7923], ["N", 0.5009, 0.0121, 0.6571], ["Ti", 0.1367, 0.9343, 0.7331], ["O", 0.1776, 0.7356, 0.8566], ["O", 0.9675, 0.9843, 0.655], ["Ti", 0.5253, 0.9653, 0.921], ["O", 0.2465, 0.8204, 0.803], ["O", 0.1749, 0.4835, 0.9158], ["Ti", 0.0806, 0.1412, 0.7942], ["O", 0.3914, 0.7204, 0.7071], ["O", 0.8325, 0.3336, 0.7038], ["O", 0.0101, 0.799, 0.7595], ["N", 0.2168, 0.0791, 0.8105], ["O", 0.8447, 0.52, 0.7802], ["N", 0.5073, 0.6295, 0.9113], ["Ti", 0.6543, 0.1571, 0.6817], ["O", 0.998, 0.1471, 0.9165], ["O", 0.3441, 0.675, 0.6531], ["O", 0.66, 0.7504, 0.7059]]}, "definitions": "The barrier for holes is the channel's valence edge less the insulator's, and that for electrons is the insulator's conduction edge less the channel's. By our own rule, the glass's valence edge passes over one filled level for every 20 anions, which in oxides usually puts it 0.2 to 0.7 eV under the highest, and with nitrogen can put it further. Its conduction edge passes over up to as many empty levels that are spread over fewer than ten atoms.", "run_times": ["r²SCAN and HSE06 on the channel's crystal (8 atoms): 8 s on 16 vCPUs (Intel Xeon).", "melt, quench and vibrations of the glass with PET-MAD, 6 runs (104 atoms): 1,960 to 2,512 s each on 4 vCPUs (AMD EPYC).", "r²SCAN relaxation of the glass in the DFT code, 6 runs (104 atoms): 264 to 847 s each on 16 vCPUs (Intel Xeon).", "levels of the glass in the DFT code, once with HSE06 and twice with dielectric-dependent PBE0, 6 runs (104 atoms): 392 to 1,032 s each on 16 vCPUs (Intel Xeon).", "melt and quench of the insulator on the channel with PET-MAD, 10 runs (278 atoms): 1,164 to 3,029 s each on 16 vCPUs (AMD EPYC).", "r²SCAN relaxation of the stack in the DFT code, 10 runs (374 atoms): 220 to 716 s each on 16 vCPUs (Intel Xeon)."]}